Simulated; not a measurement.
{"formula": "Ta5NbTe12", "space_group": "C2/m", "property": "orbital make-up of the electronic states", "method": {"name": "r²SCAN+rVV10, with Löwdin's projections of the states", "program": "our DFT code", "known_error": "In our tests on 61 crystals, our DFT code and VASP agreed within 0.05 eV on a centre and 1 point on a share nine times in ten, but another choice of orbitals often changes a share by 10 to 60% of itself, and typically moves a centre by 0.1 eV, or by 0.3 for an early metal's d and 0.7 for a metal's p."}, "notes": ["Our DFT code projects the states on free atoms' orbitals, made orthogonal by Löwdin's method, and our own script averages over energy, so counts and shares are approximate.", "The values leave out spin–orbit coupling."], "caution": "The crystal's structure or ground state is in some doubt; see the notes after the results.", "structure": {"cell": {"a": 6.396, "b": 11.083, "c": 14.121, "beta": 98.67}, "sites": [["Ta", "2a", 0, 0, 0], ["Ta", "4g", 0, 0.3331, 0], ["Ta", "4h", 0, 0.1666, 0.5], ["Nb", "2d", 0, 0.5, 0.5], ["Te", "4i", 0.2081, 0, 0.6294], ["Te", "4i", 0.3764, 0, 0.1289], ["Te", "8j", 0.1237, 0.1666, 0.871], ["Te", "8j", 0.2104, 0.3325, 0.6293]], "relaxed_in": "r²SCAN+rVV10", "starting_structure": "a calculated one from the Alexandria database"}, "values": {"filled_shells": null, "shares_at_the_fermi_level_percent": null}, "ground_state": {"method": "r²SCAN+rVV10", "program": "our DFT code", "energy_above_hull_meV_per_atom": 38, "magnetic_order": "ferromagnetic"}, "notes_on_the_results": {"notes": ["A run for this analysis departs from the ground state's: a moment differs by 0.20 μB. So one of the two isn't converged, or they are in different states. For that reason its figures, which follow, don't count as the crystal's values. Filled states per atom, of the shells that this analysis covers, with their centre, and in brackets their mean energies around the 10% and the 90% mark: Ta 5d, 4.1 electrons at −2.85 eV (−7.50 to −0.38); Nb 4d, 4.3 electrons at −2.57 eV (−7.06 to −0.29); Te 5s, 1.8 electrons at −11.65 eV (−12.59 to −7.50); Te 5p, 4.2 electrons at −3.35 eV (−5.35 to −1.36). Energies are from the Fermi level, and states are counted down to −17 eV. A shell may have gaps between its marks, and a little weight in a distant band can pull either one far out.", "A run for this analysis departs from the ground state's: a moment differs by 0.20 μB. So one of the two isn't converged, or they are in different states. For that reason its figures, which follow, don't count as the crystal's values. States at the Fermi level, per eV and per atom of each element: Ta 5d 1.234, Nb 4d 1.321, Te 5s 0.010 and Te 5p 0.225. So the states there are 58% Ta 5d, 12% Nb 4d, 1% Te 5s, 25% Te 5p and 3% in other orbitals. All the states, of both spins, per eV and atom: 0.593 at the Fermi level. Below it they average 0.604 over 0.3 eV and 0.458 over 1.5 eV, and above it 0.565 and 0.557. Within 1.5 eV of the Fermi level, and averaged over about 0.1 eV, that density is highest (0.98) at +1.25 eV. It is lowest (0.25) at +0.65 eV.", "The remaining notes are on the crystal's structure and ground state.", "DFT often gives a metal weak moments that the real one lacks, so this one's may not be real."]}, "run_times": {"this_property": ["Our DFT code, r²SCAN+rVV10 single point with density of states (18 atoms, 147 k-points, 720-point k-mesh for the density of states, spin-polarised): 4.8 min on 32 vCPUs (Intel Xeon).", "Our DFT code, r²SCAN+rVV10 single point with density of states, 2 runs (18 atoms, 720-point k-mesh for the density of states, spin-polarised): 7.2 min (147 k-points) and 13 min (400 k-points) on 16 vCPUs (Intel Xeon).", "Together these used 8.0 vCPU-hours."]}}